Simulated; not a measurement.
{"formula": "CoTi4S8", "space_group": "C2/m", "property": "plasma frequency and Fermi velocity", "method": {"name": "r²SCAN", "program": "The DFT code and BoltzTraP2 26.3.1", "known_error": "In our tests on 28 metals, its plasma frequencies missed the measured ones by 13% in the median and were mostly too high, most of all in the magnets Fe and FeSn, at 1.7 and 2.6 times the measured."}, "notes": ["BoltzTraP2 interpolated the bands from 282 irreducible k-points. The sums over the Fermi surface are at 300 K, without spin–orbit coupling. The plasma frequency is Drude's, unscreened. All electrons are taken to have one mean free path λ, which isn't calculated. Correlations that make electrons heavier are left out.", "These are the figures of the magnetic order that is given, and can change much with that order.", "The remaining notes are on the crystal's structure and ground state.", "Without a U, r²SCAN can turn an insulating sulfide or selenide with moments into a metal, as r²SCAN did GaV₄S₈ in our tests, though most such metals had no gap in HSE06 either.", "r²SCAN can give a metal moments that are too large, or that the real one lacks, and can choose the wrong order."], "caution": "The crystal's structure or ground state is in some doubt; see the notes after the results.", "values": {"plasma_frequency_eV": 2.05, "rms_fermi_velocity_1e5_m_per_s": 3.06, "resistivity_times_mean_free_path_1e-16_ohm_m2": 37.3, "lowest_plasma_frequency_eV": 1.24, "highest_plasma_frequency_eV": 2.35, "resistivity_times_mean_free_path_along_best_axis_1e-16_ohm_m2": 28.9, "resistivity_times_mean_free_path_along_worst_axis_1e-16_ohm_m2": 85.3, "spin_polarisation_of_current_percent": -27}, "structure": {"cell": {"a": 11.38, "b": 6.829, "c": 8.179, "beta": 133.77}, "sites": [["Co", "2a", 0, 0, 0], ["Ti", "4h", 0, 0.258, 0.5], ["Ti", "4i", 0.2565, 0, 0.0051], ["S", "4i", 0.0359, 0, 0.329], ["S", "4i", 0.4562, 0, 0.666], ["S", "8j", 0.2067, 0.2465, 0.1669]], "relaxed_in": "r²SCAN", "starting_structure": "a calculated one from the Materials Project"}, "ground_state": {"method": "r²SCAN", "program": "dft", "energy_above_hull_meV_per_atom": 0, "magnetic_order": "ferromagnetic", "kind_of_order_is_decided_in_this_method": false}, "notes_on_the_results": {"notes": ["The plasma frequency is 2.35 eV along b, 2.34 at 4° from the normal to the ab plane and 1.24 at 4° from a, with a root mean square of 2.05.", "The resistivity times λ is 28.9 × 10⁻¹⁶ Ω m² along b, 29.4 at 4° from the normal to the ab plane and 85.3 at 4° from a, with a harmonic mean of 37.3.", "The mean plasma frequency is 1.23 eV for the majority spin and 1.63 eV for the minority spin, which add in squares. In these sums the two spins have 0.11 and 0.20 states per eV and atom, with root-mean-square velocities of 3.12 and 3.03 × 10⁵ m/s. With one relaxation time, the current's spin polarisation is 27%, in favour of the minority spin.", "The remaining notes are on the crystal's structure and ground state.", "The magnetic order is undecided, since the lowest states are too close to rank with confidence."]}, "run_times": {"this_property": ["r²SCAN single point with band energies, 3 runs (13 atoms, 8×8×8 k-mesh, spin-polarised): from 47 s (bands at 100 k-points) to 1.8 min (bands at 282 k-points) on 16 vCPUs (AMD EPYC), summing to 3.9 min.", "BoltzTraP2, band interpolation and Boltzmann transport, 2 runs (13 atoms): 4 s (12 bands, 100 irreducible k-points) and 4 s (13 bands, 282 irreducible k-points) on 4 vCPUs (AMD EPYC).", "Together these used 62 vCPU-minutes."]}}